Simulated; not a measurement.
{"formula": "Ni3In2Sn", "space_group": "P6/mmm", "property": "phonon-limited electrical resistivity", "method": {"name": "Harmonic phonons and their coupling to the electrons by linear response in PBEsol, with spin–orbit coupling, and then the Boltzmann equation, whose result our own script scales to the converged plasma energy", "program": "dft", "known_error": "In our tests on 16 heavy metals it gave 0.6 to 1.3 times the measured resistivities, and typically 0.85 times."}, "notes": ["The mesh of phonons stands for a supercell 13 Å wide. The electrons' smearing of 0.4 eV, with which the phonons were calculated, can hide a weak charge-density wave. For the sums over the Fermi surface, the phonons and their coupling were interpolated onto a much denser mesh.", "The resistivity that is given without an axis is the inverse of the conductivity's mean over directions, the mean free path is a mean too, and the plasma energy a root mean square.", "In our tests on 19 superconductors, which were without spin–orbit coupling, λ in PBEsol missed the value inferred from experiment by a factor of 1.4 on average.", "It's in PBEsol since we don't run r²SCAN's linear response with spin–orbit coupling."], "caution": "Some of these results are doubtful; see the notes after them.", "values": {"resistivity_300K_microohm_cm": 9.8, "resistivity_by_axis_300K_microohm_cm": {"a": 20, "c": 4.9}, "resistivity_rise_300K_percent_per_K": 0.36, "resistivity_77K_microohm_cm": 1.6, "resistivity_of_8nm_wire_along_best_of_three_axes_300K_microohm_cm": 12, "current_weighted_mean_free_path_300K_nm": 14, "drude_lifetime_300K_fs": 21, "electronic_thermal_conductivity_by_wiedemann_franz_300K_W_per_m_K": 75, "plasma_energy_eV": 4.9, "plasma_energy_by_axis_eV": {"a": 3.5, "c": 6.8}, "root_mean_square_fermi_speed_1e6_m_per_s": 0.47, "states_of_both_spins_at_fermi_level_per_eV_per_atom": 0.68, "electron_phonon_coupling_lambda": 0.2, "transport_electron_phonon_coupling": 0.21, "phonon_energy_below_which_half_of_the_transport_coupling_lies_meV": 17, "phonon_energy_below_which_half_of_the_resistivity_at_77K_lies_meV": 15}, "structure": {"cell": {"a": 5.173, "c": 4.394}, "sites": [["Ni", "3f", 0.5, 0, 0], ["In", "2d", "1/3", "2/3", 0.5], ["Sn", "1a", 0, 0, 0]], "relaxed_in": "r²SCAN", "starting_structure": "a calculated one, made by putting other elements into a structure from the Materials Project or the Crystallography Open Database and relaxing it with the learned potential PET-OMat"}, "ground_state": {"method": "r²SCAN", "program": "dft", "energy_above_hull_meV_per_atom": 21, "magnetic_order": "none"}, "notes_on_the_results": {"notes": ["The values aren't for the structure given, but for the one to which it relaxes again in PBEsol without spin–orbit coupling, where its volume is 1.5% smaller.", "The density of states is averaged over much less than 0.1 eV, and a mean over that range differs from it.", "In μΩ cm, the resistivity is 1207 times the transport coupling, λ_tr, over the square of the plasma energy in eV, times 0.96 for how fully 300 K excites the phonons, and times 0.94 for the rest: the current favours the states that scatter least, and the bands change within kT of the Fermi level. The rise with temperature and the value at 77 K are by Ziman's formula, which at 77 K lay 10 to 80% above the full Boltzmann equation in our tests.", "The wire is a square one along c, the best of three directions at right angles, whose walls scatter every electron diffusely. Wires in other directions may differ: in our two tests on cubic metals, they gave up to 7% more in NiAl, and about twice as much in ReO₃.", "The mean free path isn't scaled to the converged plasma energy, and its convergence with the mesh for the Fermi surface wasn't checked. With an eighth of the points on the mesh for the Fermi surface, the resistivity comes out 2% lower, and changes by up to 3% along single directions, and the wire's differs by under 1%. The full mesh's density of states is within 3% of the converged one. The phonons' own mesh wasn't refined. The phonons were calculated directly at none of the wavevectors that would double the primitive cell, so an instability there could be missed.", "The Fermi level lies on a narrow peak, where the density of states is 30% above its mean over about 0.2 eV either way. The smeared phonons don't feel that peak, and scattering would wash it out, so λ may be too high. Spin fluctuations are left out, and if they are strong here they would add to the resistivity.", "The remaining notes are on the crystal's structure and ground state.", "Another structure of this formula, one from our own calculations in space group Pmma, lies 21 meV per atom below the crystal."]}, "run_times": {"this_property": ["PBEsol single point, 2 runs (6 atoms): 6 s (150 k-points) and 12 s (1,100 k-points) on 4 vCPUs (Intel Xeon).", "PBEsol relaxation (6 atoms, 441 k-points, 5 steps): 13 s on 4 vCPUs (Intel Xeon).", "PBEsol+SOC DFPT electron–phonon coupling with its ground state, Boltzmann resistivity and Eliashberg equations (6 atoms, 9×9×9 k-mesh, 3×3×3 q-mesh, 20×20×20 fine k- and q-mesh): 33 min on 60 vCPUs (Intel Xeon).", "Together these used 33 vCPU-hours."]}}